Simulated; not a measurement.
{"formula": "Mg2Ag5In3", "space_group": "C2/m", "property": "optical response and colour of a metal", "method": {"name": "r²SCAN", "program": "dft", "known_error": "In our tests on 21 metals, its reflectance near 633 nm missed the measured one by 4 percentage points in the median, but by 19 to 28 in copper, TiN and AuAl₂, and in an earlier test by 38 in VN."}, "notes": ["The spectrum is that of independent particles, without local fields or spin–orbit coupling. The free electrons' damping isn't calculated, but taken as 0.1 eV. The transitions between bands are smeared by 0.1 eV, and their lifetimes, which would smooth peaks and dips, are left out.", "A reflectance is a flat surface's at normal incidence, and the colour is that of its mirror reflection in daylight. They and ε are means over polarisations. The film is free-standing and has that mean ε, and the sunlight is AM1.5G. The sphere is far smaller than the wavelength, and a value for a range is a mean over photon energy. The dip is the lowest clear local minimum from 390 to 750 nm, and its place is only rough.", "r²SCAN puts the filled d bands of Ag too high, so any transitions from them begin too low, in a true metal by some tenths of an eV.", "The lowest plasmon is taken as the first energy at which ε₁ rises through zero with an ε₂ under 2, or under 5 if that zero is sharp. The strongest peak of energy loss can lie far higher. Over 8 eV ε₁ often grazes zero, so the plasmon can be many eV wide, and another zero could have counted. Its energy hasn't been tested against measurement."], "structure": {"cell": {"a": 9.908, "b": 4.658, "c": 8.823, "beta": 94.05}, "sites": [["Mg", "4i", 0.4566, 0, 0.2165], ["Ag", "2a", 0, 0, 0], ["Ag", "4i", 0.1679, 0, 0.2627], ["Ag", "4i", 0.3372, 0, 0.5333], ["In", "2c", 0, 0, 0.5], ["In", "4i", 0.2486, 0, 0.8755]], "relaxed_in": "r²SCAN", "starting_structure": "a calculated one from the Alexandria database"}, "values": {"unscreened_plasma_energy_of_free_electrons_eV": 6.25, "least_unscreened_plasma_energy_over_polarisations_eV": 5.38, "polarisation_of_plasmon_and_onset": "in the direction in which the crystal conducts best", "lowest_plasmon_eV": 9.53, "interband_onset_eV": null, "reflectance_percent": {"450 nm": 77, "550 nm": 76, "633 nm": 73, "650 nm": 73}, "permittivity_at_633_nm": {"ε1": -19, "ε2": 24}, "dip_in_reflectance": {"wavelength_nm": 660, "reflectance_percent": 73}, "interband_ε2": {"0.5 eV": 72, "0.75 eV": 68, "1 eV": 47, "1.25 eV": 36, "1.5 eV": 31, "2 eV": 23, "3 eV": 7.3, "5 eV": 2.1}, "plasmonic_quality_−ε1/ε2_at_633_nm": 0.78, "colour_CIELAB": {"L*": 90, "a*": -1, "b*": -1, "C*": 2}, "sunlight_absorbed_by_an_opaque_piece_percent": 23, "daylight_through_a_10_nm_film_percent": 17, "width_of_hyperbolic_range_eV": 0.0, "absorption_of_a_small_sphere_in_water_um2_per_um3": {"400 to 700 nm": 10, "700 to 1350 nm": 3.0}, "mean_interband_ε2_from_800_to_2500_nm": 50}, "ground_state": {"method": "r²SCAN", "program": "dft", "energy_above_hull_meV_per_atom": 70, "magnetic_order": "none"}, "notes_on_the_results": {"notes": ["The free electrons' plasma energy is 6.25 eV (6.9 along b, 6.3 at 33° from c and 5.4 at 37° from a). The plasmon is given for light polarised in the direction in which the crystal conducts best. With the transitions between bands, the lowest plasmon lies at 9.53 eV, where that polarisation's ε₁ rises through zero and ε₂, with the free electrons' part, is 1.2.", "For light polarised in the direction in which the crystal conducts best, the ε₂ of the transitions between bands is already over 1 at 0.3 eV, the lowest energy that is looked at, so no onset is given. A clear window, in which it stays under 1 just above the plasmon, is looked for only where the plasmon lies under 5 eV.", "At 633 nm, depending on the polarisation, the reflectance runs from 71 to 76%, a contrast of 5 points.", "Between 0.5 and 5 eV, a small sphere of it in water absorbs with its most prominent peak at 4.93 eV, where its cross-section for each volume is 239 μm² per μm³ and ε is −3.3 + 2.0i for the polarisation that absorbs most. The sphere's plasmon needs ε₁ near −3.5 and a small ε₂."]}, "run_times": {"this_property": ["r²SCAN single point with independent-particle optics (10 atoms, 300 k-points, 138 bands, k·p interpolation between the k-points): 39 s on 16 vCPUs (AMD EPYC)."]}}